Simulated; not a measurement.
{"formula": "Li2UTe3", "space_group": "C2/m", "property": "electric field gradients and quadrupole couplings", "method": {"name": "r²SCAN+rVV10", "program": "dft", "known_error": "In our tests on 74 crystals, none a known magnet or with a U, 83 quadrupole couplings lay typically 10% from the measured ones, but small ones can be far off, and in four salts with nearly degenerate d orbitals Fe's Mössbauer splittings were mostly 1.6 to 3 times too large."}, "notes": ["The gradients are for atoms at rest. Vzz is the tensor's principal value of largest size. A coupling is the size of eQVzz/h, for the isotope's tabulated quadrupole moment Q (Stone, IAEA, INDC(NDS)-0833, 2021). A site's number counts its element's sites in the structure's order.", "Spin–orbit coupling is left out, which can move the gradients at and beside U and Te. In our tests it moved some heavy elements' by next to nothing, and Bi's in Bi₂Se₃ by over half.", "The gradients are those of the magnetic state, whose order, uneven filling of the orbitals or slight distortion can give a site a gradient or an asymmetry that the structure's symmetry forbids. Where it makes a site's atoms differ, the largest is given. An NQR line leaves out the hyperfine field of that order, which would split it.", "The remaining notes are on the crystal's structure and ground state.", "A partly filled 5f shell has several states in r²SCAN, and a calculation can end in one that is up to 0.1 eV per atom above the lowest, with another gap and another ranking of the magnetic orders. In our tests, r²SCAN's volumes for metals with moments on uranium ran from 4% too small to 7% too large.", "DFT can miss strong correlation in the 5f bands of uranium, so the real states at the Fermi level may be quite different.", "r²SCAN+rVV10 can give a metal moments that are too large, or that the real one lacks, and can choose the wrong order."], "caution": "Some of these results are doubtful; see the notes after them.", "values": {"sites": {"Li1": {"Vzz_1e21_V_per_m2": -0.04, "asymmetry": 0.1, "Vzz_axis": "towards a neighbouring Te", "isotope": "7Li", "quadrupole_coupling_size_MHz": 0.043, "highest_NQR_line_MHz": 0.021}, "Li2": {"Vzz_1e21_V_per_m2": 0.01}, "Li3": {"Vzz_1e21_V_per_m2": 0.01}, "U": {"Vzz_1e21_V_per_m2": null}, "Te1": {"Vzz_1e21_V_per_m2": 2.41, "asymmetry": 0.68}, "Te2": {"Vzz_1e21_V_per_m2": -3.02, "asymmetry": 0.39}}}, "structure": {"cell": {"a": 7.469, "b": 12.986, "c": 7.39, "beta": 109.67}, "sites": [["Li", "2a", 0, 0, 0], ["Li", "2d", 0, 0.5, 0.5], ["Li", "4g", 0, 0.3284, 0], ["U", "4h", 0, 0.1663, 0.5], ["Te", "4i", 0.2478, 0, 0.7573], ["Te", "8j", 0.2489, 0.1677, 0.2484]], "relaxed_in": "r²SCAN+rVV10", "starting_structure": "a calculated one, made by putting other elements into a structure from the Materials Project or the Crystallography Open Database and relaxing it with the learned potential PET-OMat"}, "ground_state": {"method": "r²SCAN+rVV10", "program": "dft", "energy_above_hull_meV_per_atom": 36, "magnetic_order": "ferromagnetic", "kind_of_order_is_decided_in_this_method": false}, "notes_on_the_results": {"notes": ["In 10²¹ V/m², Vzz comes out as −2.98 (asymmetry 0.53) at U. That isn't given as a value, since the f shell may be partly filled, and this calculation can't be relied on for which of its orbitals are filled.", "At Te1 and Te2, a coarser mesh of k-points may change the gradient by up to a quarter, or by 0.04 × 10²¹ V/m² where it is small.", "At Li2 the asymmetry comes out as 0.32, with Vzz along c, and 7Li's coupling and highest NQR line as 0.0081 and 0.0041 MHz. Only Vzz is given as a value, and it shows only that the gradient is near zero, since in a metal so small a one may be mostly the k-mesh's noise.", "At Li3 the asymmetry comes out as 0.57, with Vzz towards a neighbouring Te, and 7Li's coupling and highest NQR line as 0.013 and 0.007 MHz. Only Vzz is given as a value, and it shows only that the gradient is near zero, since in a metal so small a one may be mostly the k-mesh's noise.", "The remaining notes are on the crystal's structure and ground state.", "The ground state's moments on uranium are the spins alone, without the orbital moments that spin–orbit coupling brings. The real moments on uranium, and their order, may be quite different, and in many such metals they vanish.", "The magnetic order is undecided, since the states that were compared may fill their orbitals differently.", "The ground state's bands, in r²SCAN+rVV10, touch or overlap only slightly, and that functional can close a real gap.", "Spin–orbit coupling takes the ground state's density of states at the Fermi level from 0.17 to 0.00 per eV per atom."]}, "run_times": {"this_property": ["r²SCAN+rVV10 single point with electric field gradients, 2 runs (12 atoms, spin-polarised): 3.9 min (288 k-points) and 8.8 min (576 k-points) on 16 vCPUs."]}}